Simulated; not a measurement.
{"title": "Au dissolved in Os", "series": ["Au in elemental metals, on the host's site", "Guests in Os, on the host's site"], "method": "Plane-wave PAW DFT in our DFT code, in a neutral periodic cell of the ideal crystal, of fixed size, at 0 K, with no zero-point energy or spin–orbit coupling. The learned potential PET-OMat-S 1.0 proposed starting structures, and gives none of the values. r²SCAN relaxed them with quicker settings: a 3×3×2 k-mesh, a smearing of 0.2 eV, coarser grids, larger cores for a host's late metals, and plane waves that fade out around 390 eV. r²SCAN's energies are single points at those structures, on a 6×6×5 mesh (interpolated from a coarser one) with that cutoff at 570 eV and a search for lower electronic and magnetic states, and are extrapolated from a smearing of 0.1 eV to none. PBEsol, RPBE and optB86b-vdW gave single points on the coarse mesh, with spin only where r²SCAN has moments and with those structures stretched to each one's own lattice, and take r²SCAN's correction for the mesh.", "definitions": "A solution energy is that of putting one guest atom in the crystal, and is positive where that costs energy. The guest comes from face-centred cubic Au. A removed host atom joins the host. A relaxation volume is by how much the defect would swell the crystal at a fixed shape (which the bulk modulus also assumes), from the cell's pressure. The strain energy is roughly what that swelling would take off the solution energy, and hasn't been taken off. A route's highest saddle includes the making of any vacancy, and so is its activation energy in equilibrium, along its easiest direction. Routes and sites that aren't listed aren't compared, and may be lower.", "known_errors": "These solution energies haven't been checked against measurements. In metals, solutes' activation energies by vacancies were on average 6% off the measured ones, and their differences 74%. That misses our mark for the differences. In tests, a final mesh 1.6 times as dense moved 9 solution energies by 0.03 eV on average (0.9% of their size, and 0.06 eV at most). Cells of twice the size moved 15 solution energies by 0.05 eV on average (1.4% of their size, and 0.19 eV at most). VASP in our DFT code's place moved 9 solution energies by 0.01 eV on average (0.3% of their size, and 0.03 eV at most).", "host": {"name": "Os", "structure": "hexagonal close-packed", "space_group": "P6_3/mmc (194)", "r²SCAN lattice constants, Å": [2.738, 2.738, 4.318], "r²SCAN bulk modulus, GPa": 427, "supercell": "96 sites, at least 10.95 Å from their images"}, "sites": {"on the Os site": {"solution energy, eV": {"r²SCAN": 2.23, "PBEsol": 2.04, "RPBE": 2.14, "optB86b-vdW": 2.06}, "agreement": "r²SCAN, PBEsol, RPBE and optB86b-vdW put it from 2.04 to 2.23 eV, a spread of 9% of r²SCAN's value.", "in r²SCAN": {"guest's nearest atoms' distances, Å": {"Os": [2.72, 2.72, 2.72, 2.72, 2.72, 2.72, 2.77, 2.77, 2.77, 2.78, 2.78, 2.78]}, "guest's Bader charge, e": -0.39, "guest's Bader volume, Å³": 15.0, "guest's moment, μB": 0.0, "relaxation volume, Å³": 2.7, "those distances in the perfect crystal, Å": {"Os": [2.68, 2.68, 2.68, 2.68, 2.68, 2.68, 2.74, 2.74, 2.74, 2.74, 2.74, 2.74]}, "guest's distance from the site, Å": 0.0, "largest move of a host atom, Å": 0.05, "strain energy of the fixed cell, eV": 0.01, "atoms around the guest (x y z from it, Å)": "Os 1.38 -0.80 2.20; Os 1.38 -0.80 -2.21; Os -1.38 -0.80 2.20; Os 0.00 1.60 -2.20; Os 0.00 1.60 2.20; Os -1.38 -0.80 -2.20; Os 1.39 -2.40 0.00; Os 2.77 0.00 0.00; Os 1.38 2.41 0.00; Os -1.38 2.41 0.00; Os -1.39 -2.40 0.00; Os -2.78 0.00 0.00"}}}, "compared": {"each route's highest saddle over the guest on its lowest site, eV": {"by vacancies": {"r²SCAN": 5.84, "PBEsol": 6.12, "RPBE": 5.45, "optB86b-vdW": 5.79}}}, "run_times": ["r²SCAN relaxation of the perfect supercell, in our DFT code (96 atoms): 90 s on 16 vCPUs (AMD EPYC).", "r²SCAN single points at the full cutoff, on the fine mesh with a search for lower electronic states, and on the coarse mesh, in our DFT code (96 atoms): 1,762 s on 16 vCPUs (AMD EPYC).", "single points in PBEsol, RPBE, optB86b-vdW, in our DFT code (96 atoms): 238 s on 8 vCPUs (AMD EPYC).", "relaxations of a reference crystal or molecule in each functional, in our DFT code, 4 runs (1 to 2 atoms): 9 to 31 s each on 8 vCPUs (AMD EPYC, Intel Xeon).", "a search for single sites' forms with the learned potential PET-OMat-S 1.0, which only proposes structures (96 atoms): 53 s on 4 vCPUs (AMD EPYC).", "r²SCAN relaxations of one site, in our DFT code (96 atoms): 175 s on 8 vCPUs (AMD EPYC 9755).", "r²SCAN single points at the full cutoff, on the fine mesh with a search for lower electronic states, and on the coarse mesh, in our DFT code (96 atoms): 77 s on one H100.", "single points in PBEsol, RPBE, optB86b-vdW, in our DFT code (96 atoms): 13 s on one H100."]}